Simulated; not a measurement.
{"film": "amorphous Ga–Zn oxide (Ga:Zn = 1:1)", "defect": "one added H", "method": "Plane-wave PAW DFT in VASP 6.6.1, with the potentials In_d, Ga_d_GW, Zn, O and H, at 450 eV, in a periodic amorphous cell of about 72 metal atoms, made self-consistent at the one k-point (¼, ¼, ¼). Each run begins with a rough one in PBEsol, which in a charged cell gives a BRMIX warning, as it starts from neutral atoms. Every run is a single point at a structure that r²SCAN relaxed in our DFT code, in a cell that a learned potential had quenched. A defect's structure is a minimum from a search about one site. It needn't be the lowest there, nor its charge the stable one. The cell has one defect for about 100 O, and a uniform background cancels any charge. Its O are matched to the perfect film's by the least movement, which also names any vacant site, and a distance from the defect is from the nearest of that site and its H. r²SCAN and LAK are meta-GGAs, and HSE06 is a screened hybrid. A shift is a core electron's binding energy, as XPS sees it, less its element's mean in the perfect cell. An initial-state shift has no hole, and is that of the depth of r²SCAN's 1s level, for the metals too. A shift with the hole comes from the cost in total energy of taking an electron from one atom's O 1s, In 3d, Ga 2p or Zn 2p shell and out of the cell, while the valence electrons relax, without spin, and the atoms and the other core electrons are held. That cost less the 1s level's depth is set against its mean over eight O, or two atoms of that metal, drawn at random from the perfect cell, and the difference is added to the initial-state shift. A defect's cell is aligned with the perfect one on the levels of the half of the atoms that lie furthest from the defect. The atoms described are any hydroxyl's O, the nearest metal to any H on metal and, where electrons are trapped, the nearby metal or pair of metals whose spheres gain most s electrons in r²SCAN. Beside an H, those must also match the metals that hold the electrons in our DFT code. If that leaves no O or no metal, the most changed one is added, which is that within 4 Å whose 1s level the defect moves most, up or down. In, Ga and Zn count as bonded to O within 2.65, 2.35 and 2.5 Å, and to H within 2.45, 2.2 and 2.25, and H to O within 1.3.", "film's_making": "The film is modelled by 8 cubic, periodic and stoichiometric cells of 162 atoms, with no surface and no hydrogen of their own. A learned potential cooled each from a melt, at 10 K/ps from 1,900 to 700 K, at no pressure. r²SCAN relaxed the cells to zero pressure, though a cube keeps a shear stress of about 1 GPa, and aged them: it put a vacancy (neutral, and +2) or a proton at each O, or a hydride beside each metal atom, relaxed, undid that and relaxed again, and kept any form that was over 0.04 eV lower with no O–O or metal–metal bond. A wider search can still find lower ones. A sputtered or ALD film isn't made so, and its structure may differ.", "known_errors": "An initial-state shift can have the wrong sign beside a defect: in our first 450 or so defects, r²SCAN's hole added 0.4 to 1.0 eV at a hydroxyl, and took 0.3 to 1.0 eV from a metal with trapped electrons, 0.2 ± 0.1 from a hydride's metal and 0.1 ± 0.2 from an O beside a vacancy. Beside a charged defect that was alone, with no free carriers, the shifts would be roughly 0.2 eV higher for each positive charge and lower for each negative one, which can be 100% of them, and that isn't added. The few drawn atoms leave the zero of the shifts with a hole unsure by about 0.04 eV, or 8% of a shift of 0.5 eV. In five defects' cells, a cutoff of 600 eV or four k-points moved r²SCAN's shifts by at most 0.01 eV, or 2% of their mean size. Between gases, such shifts were within about 5% of those of PySCF with all electrons, though each metal had only two or three gases. No larger cell was tried, and no second code has repeated a film.", "lab_check": "Against hydroxyls' measured O 1s shifts in eight crystalline hydroxides and oxyhydroxides, r²SCAN's were 14% (0.16 eV) off on average, mostly too small, which passes our bar of 25%. LAK's and HSE06's were 12% off. In amorphous InGaZnO₄, ZnGa₂O₄ and ZnAl₂O₄, seven separations of O 1s from a metal's line, less the same in that metal's own oxide, were 92% (0.23 eV) off in r²SCAN, which misses that bar, though the sources themselves scatter by 0.1 to 0.3 eV. The shifts of metal–metal bonds in GaSe and InSe had the right sign and were 33% too small, but are too few for a test. No shift at a vacancy or a hydride was checked.", "series": "XPS shifts: added H atoms in amorphous Ga–Zn oxide (Ga:Zn = 1:1)", "cell": {"name": "cell 7, site 82", "atoms_with_no_defect": "Ga36 Zn36 O90", "side_Å": 12.69, "film's_density_g/cm³": 5.17}, "charge": "−1", "hydrogen_is": "a hydroxyl", "atoms_within_4_Å_of_the_defect_or_described_below,_by_their_numbers_in_this_cell,_xyz_in_Å": "H 162: 0.00 0.00 0.00; O 89: 0.21 0.72 0.62; O 92: 0.74 -1.49 -0.86; Zn 62: 2.10 0.30 0.68; Zn 52: -0.49 2.38 -0.37; O 82: -2.12 1.21 -0.87; O 78: -0.42 -1.82 1.83; Ga 15: -0.73 -1.69 -1.98; Ga 29: -0.49 -0.20 2.71; O 84: 0.56 1.77 -2.25; Ga 34: 1.05 -2.60 0.95; Ga 2: -2.78 1.08 0.83; O 152: 2.63 -1.59 1.00; O 98: -2.32 -1.98 -1.07; Zn 38: -1.81 -2.59 0.71; O 72: 3.09 0.06 -1.13; O 118: -2.23 0.42 2.45; O 122: -1.11 -0.42 -3.22; Ga 19: 2.62 -1.84 -1.40; Zn 46: 2.15 0.59 -2.79; O 147: 0.76 3.57 0.73; Ga 33: -0.81 1.43 -3.42; O 151: -2.21 2.83 1.31; O 134: 3.29 1.83 0.96; O 161: -0.30 -3.91 0.33; Ga 10: 0.84 1.45 3.87", "about_this_form": ["Its H is bonded as at charge +1, and metals nearby trap the two further electrons. Except in Ga-rich films with no In, such forms nearly always lie over their site's form at +1 in HSE06, even with the Fermi level at the conduction edge."], "atoms": [{"line": "O 1s of atom 89", "is": "a hydroxyl's O", "neighbours_(and_how_many_O_each_metal_has)": "Zn at 1.94 Å (4 O), Zn at 2.05 Å (6 O); H at 0.975 Å", "from_the_defect_Å": 0.97, "in_the_perfect_film": "Ga at 1.85 Å (4 O), Ga at 1.85 Å (4 O), Zn at 1.98 Å (4 O)", "moved_from_there_Å": 1.92, "initial-state_shift_in_r²SCAN_eV": 0.03, "of_which_the_change_from_the_perfect_film_eV": -0.16, "shift_with_the_hole_eV": {"r²SCAN": 0.5, "LAK": 0.59, "HSE06": 0.47}}, {"line": "Ga 2p of atom 10", "is": "a metal with a share of the trapped electrons", "neighbours": "O at 1.88, 1.90 and 1.91 Å; nearest metal Ga at 2.41 Å", "from_the_defect_Å": 4.21, "in_the_perfect_film": "O at 1.83, 1.85, 1.86 and 1.86 Å; nearest metal Ga at 2.96 Å", "moved_from_there_Å": 0.26, "s_electrons_gained_in_r²SCAN": 0.1, "initial-state_shift_in_r²SCAN_eV": -0.36, "of_which_the_change_from_the_perfect_film_eV": -0.15, "shift_with_the_hole_eV": {"r²SCAN": -0.8, "LAK": -0.82, "HSE06": -0.86}}, {"line": "Ga 2p of atom 29", "is": "a metal with a share of the trapped electrons", "neighbours": "O at 1.85, 1.86 and 2.13 Å; nearest metal Ga at 2.41 Å", "from_the_defect_Å": 2.76, "in_the_perfect_film": "O at 1.81, 1.81, 1.85 and 1.91 Å; nearest metal Ga at 2.96 Å", "moved_from_there_Å": 0.38, "s_electrons_gained_in_r²SCAN": 0.09, "initial-state_shift_in_r²SCAN_eV": -0.26, "of_which_the_change_from_the_perfect_film_eV": -0.18, "shift_with_the_hole_eV": {"r²SCAN": -0.7, "LAK": -0.7, "HSE06": -0.77}}], "other_atoms_within_4_Å": {"columns": "the atom (and its neighbours), its distance from the defect in Å, its initial-state shift in r²SCAN, and the change in that from the perfect film, in eV", "rows": ["O 92 (Ga3) 1.87 -0.25 -0.03", "Zn 62 (4 O) 2.22 0.01 -0.24", "Zn 52 (6 O, was 5 O) 2.46 -0.60 -0.63", "O 82 (GaZn2) 2.60 -0.56 -0.38", "O 78 (Ga2Zn) 2.62 -0.27 -0.16", "Ga 15 (4 O) 2.70 0.04 0.01", "O 84 (GaZn3) 2.92 0.18 -0.16", "Ga 34 (5 O) 2.96 0.10 -0.07", "Ga 2 (4 O) 3.10 -0.20 -0.15", "O 152 (GaZn2, was Ga2Zn2) 3.23 -0.17 0.00", "O 98 (Ga2Zn) 3.24 0.14 0.00", "Zn 38 (4 O) 3.24 -0.02 0.08", "O 72 (Ga2Zn2) 3.29 0.14 0.06", "O 118 (Ga2Zn) 3.34 -0.70 -0.37", "O 122 (Ga2Zn) 3.44 0.09 -0.02", "Ga 19 (5 O, was 6 O) 3.50 0.13 0.09", "Zn 46 (4 O) 3.57 0.47 -0.02", "O 147 (GaZn3) 3.73 -0.35 -0.28", "Ga 33 (4 O) 3.80 0.10 -0.09", "O 151 (Ga2Zn2) 3.82 -0.55 -0.17", "O 134 (GaZn2) 3.88 -0.08 0.07", "O 161 (Ga2Zn2) 3.94 -0.09 0.02"]}, "initial-state_shifts_in_r²SCAN_of_the_cell's_89_O_other_than_a_hydroxyl's": {"mean_change_from_the_perfect_film_of_the_13_within_4_Å_eV": -0.11, "greatest_eV": {"here": 0.7, "at_the_same_sites_in_the_perfect_film": 0.78}, "number_over_+0.8_eV": {"here": 0, "at_the_same_sites_in_the_perfect_film": 0}}, "rough_addition_to_the_shifts_beside_the_defect_if_it_were_alone,_with_no_background_or_free_carriers,_as_a_point_charge_in_the_film's_calculated_static_permittivity_eV": -0.25, "mean_seconds_for_one_hole_on_16_vCPUs,_with_the_last_two_starting_from_r²SCAN's_orbitals": {"the start in PBEsol": 285, "r²SCAN": 379, "LAK": 391, "HSE06": 2837}, "run_times": ["r²SCAN ground state, with core levels and field gradients, in VASP, 2 runs (162 to 163 atoms): 621 to 645 s each on 16 vCPUs (AMD EPYC).", "single points with a core hole in r²SCAN, then LAK, then HSE06, in VASP, 3 runs (163 atoms): 3,223 to 5,085 s each on 16 vCPUs (AMD EPYC, Intel Xeon).", "LAK ground state, with core levels and field gradients, in VASP (163 atoms): 515 s on 16 vCPUs (AMD EPYC).", "HSE06 ground state, with core levels and field gradients, in VASP (163 atoms): 3,128 s on 16 vCPUs (AMD EPYC)."]}